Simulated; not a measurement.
{"formula": "AlCrSnO6", "space_group": "P4_2nm", "property": "plasma frequency and Fermi velocity", "method": {"name": "r²SCAN+U (U = 1 eV on Cr)", "program": "The DFT code and BoltzTraP2 26.3.1", "known_error": "In our tests on 28 metals, its plasma frequencies missed the measured ones by 13% in the median and were mostly too high, most of all in the magnets Fe and FeSn, at 1.7 and 2.6 times the measured."}, "notes": ["BoltzTraP2 interpolated the bands from 288 irreducible k-points. The sums over the Fermi surface are at 300 K, without spin–orbit coupling. The plasma frequency is Drude's, unscreened. All electrons are taken to have one mean free path λ, which isn't calculated. Correlations that make electrons heavier are left out.", "These figures depend on the U, and this method can leave a real Mott insulator metallic.", "These are the figures of the magnetic order that is given, and can change much with that order.", "The remaining notes are on the crystal's structure and ground state.", "r²SCAN+U can choose the wrong magnetic order, or give one to a crystal that really has none."], "caution": "Some of these results are doubtful; see the notes after them.", "values": {"plasma_frequency_eV": 0.44, "rms_fermi_velocity_1e5_m_per_s": 1.14, "resistivity_times_mean_free_path_1e-16_ohm_m2": 312, "lowest_plasma_frequency_eV": 0.43, "highest_plasma_frequency_eV": 0.44, "resistivity_times_mean_free_path_along_best_axis_1e-16_ohm_m2": 290, "resistivity_times_mean_free_path_along_worst_axis_1e-16_ohm_m2": 324, "spin_polarisation_of_current_percent": 100}, "structure": {"cell": {"a": 4.502, "c": 8.921}, "sites": [["Al", "2a", 0, 0, 0], ["Cr", "2a", 0, 0, 0.3314], ["Sn", "2a", 0, 0, 0.6656], ["O", "4c", 0.1824, 0.1824, 0.1677], ["O", "4c", 0.2032, 0.2032, 0.4877], ["O", "4c", 0.2086, 0.2086, 0.8428]], "relaxed_in": "r²SCAN+U (U = 1 eV on Cr)", "starting_structure": "a calculated one from the Alexandria database"}, "ground_state": {"method": "r²SCAN+U", "program": "dft", "energy_above_hull_meV_per_atom": 117, "magnetic_order": "ferromagnetic", "kind_of_order_is_decided_in_this_method": false}, "notes_on_the_results": {"notes": ["The plasma frequency is 0.44 eV in the ab plane and 0.43 along c, with a root mean square of 0.44.", "The resistivity times λ is 324 × 10⁻¹⁶ Ω m² in the ab plane and 290 along c, with a harmonic mean of 312.", "The mean plasma frequency is 0.44 eV for the majority spin and 0.00 eV for the minority spin, which add in squares. In these sums the two spins have 0.06 and 0.00 states per eV and atom. With one relaxation time, the current's spin polarisation is 100%, in favour of the majority spin.", "In this method it has few carriers, whose number rests on a slight overlap of the bands, so these figures are only rough.", "The remaining notes are on the crystal's structure and ground state.", "The magnetic order is undecided, since the lowest states are too close to rank with confidence.", "The crystal comes out as a metal with its U, which suits insulators: a U favours moments, and an order of charges or orbitals that would open a gap can be missed."]}, "run_times": {"this_property": ["r²SCAN+U single point with band energies, 5 runs (18 atoms, 512 k-points, spin-polarised): from 31 s (bands at 54 k-points) to 83 s (bands at 320 k-points) on 16 vCPUs (AMD EPYC), summing to 4.4 min.", "BoltzTraP2, band interpolation and Boltzmann transport, 3 runs (18 atoms, 7 bands): from 3 s (54 irreducible k-points) to 4 s (288 irreducible k-points) on 4 vCPUs (AMD EPYC), summing to 10 s.", "Together these used 71 vCPU-minutes."]}}